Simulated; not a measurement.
{"fragment": "SiH3N(CH3)2", "formula": "SiC2H9N", "face": "HfSi(210)", "about": "Part of a network of reactions for the thermal atomic layer deposition of HfSi on itself. The slab was cut from the crystal at rev-vdW-DF2's lattice (a = 6.878, b = 3.778, c = 5.234 Å), and is 6.0 Å thick, with its lowest 42% of atoms held and Si outermost. In rev-vdW-DF2 it had the lowest surface energy of 39 endings of 9 low-index faces that aren't polar, each in its smallest cell, at chemical potentials midway between those of the film's equilibria with its two neighbouring solids. In rev-vdW-DF2's tests of this slab with Cl, CO and an adatom, a finer k-mesh than the energies' moved an energy of adsorption by up to 0.004 eV (0.2%), a wider cell (where the site was the same) by 0.009 eV (0.5%), and more held layers by 0.07 eV (4.1%), where the percentages are of those energies' mean size.", "method": "Plane-wave PAW DFT. rev-vdW-DF2 made the structures and vibrations, from starts that learned potentials proposed, and r²SCAN+rVV10, optB88-vdW and RPBE are single points on those structures. optB88-vdW is close kin to rev-vdW-DF2, so their agreement shows little, and RPBE has no dispersion, so it binds large fragments too weakly. A star marks what is adsorbed. Each fragment is alone in its cell on a clean face, where a film that grows is crowded and rough. Energies are electronic, with no zero-point energy unless they say so. The slab is Hf24Si24, with its lowest 20 atoms held, in a cell of 1.07 nm² by 22.5 Å, with a dipole correction. Its k-mesh is 2×2 shifted for structures and 3×3 for energies, which are extrapolated from a Gaussian smearing of 0.2 eV. Each energy had a search for lower electronic states. rev-vdW-DF2's also tested for a magnet, and the other methods have spin only where it found one. Free molecules and solids were relaxed in rev-vdW-DF2 too, in cells and meshes of their own, and each method has one cutoff for them and the slab. Atoms count as bonded within 1.22 times the sum of their covalent radii plus 0.1 Å, and hollows of different stacking aren't told apart. Wavenumbers are with the slab held still, so by the reduced mass the stretch of a bond to one of its atoms is too low, by up to about half where that atom is much the lighter.", "search": "The learned potential PET-MAD relaxed 112 starts, which were made by bringing the free molecule down onto the face, and as that could put its centre on the slab, 48 more that were docked. It then tried 64 changes to the lowest. Another learned potential relaxed 144 more starts. DFT relaxed 4 of the proposed structures.", "known_errors": ["Against 9 binding energies of H, O and small molecules on Ru, Rh and Ir, derived from measurements, the mean absolute error was 0.33 eV (29% of the mean size) in rev-vdW-DF2, 0.49 (43%) in r²SCAN+rVV10, 0.33 (29%) in optB88-vdW and 0.29 (25%) in RPBE. In rev-vdW-DF2, all of them were too strong. RPBE's error is mostly that of NH₃ and two alkanes, which it binds too weakly or not at all. In rev-vdW-DF2, 7 differences between them of over 0.2 eV (0.61 on average) were 25% off, and 100% had the right sign. So rev-vdW-DF2 missed our pass mark (0.2 eV and 25%, with differences under 50% off and 85% right in sign). Trends between faces are barely tested. No measured case had a halogen, a precursor or a large ligand, or was on Mo or a compound.", "A random 75 early fragments were searched again, about three times as hard and from another seed. In rev-vdW-DF2 that found a state over 0.1 eV lower (3% of a mean formation energy) in 6 of them, by at most 0.8 eV. The larger ones among them had had about 50 to 65 starts on PET-MAD, where later ones have 112."], "adsorption_energy_eV": {"reaction": "SiH3N(CH3)2(g) → SiH3N(CH3)2*", "rev-vdW-DF2": -1.79, "r²SCAN+rVV10": -1.91, "optB88-vdW": -1.76, "RPBE": -0.61, "range": "1.30 eV, 86% of their mean size (0.15 eV without RPBE)", "signs": "agree"}, "formation_energy_eV": {"reaction": "2 CH4(g) + NH3(g) + SiH4(g) → SiH3N(CH3)2* + 3 H2(g)", "rev-vdW-DF2": -0.17, "r²SCAN+rVV10": -0.05, "optB88-vdW": -0.19, "RPBE": 1.52, "range": "1.71 eV, 354% of their mean size (0.14 eV without RPBE)", "signs": "differ, but only by RPBE's"}, "desorption": {"about": "Whole, by detailed balance with an ideal gas, assuming that every collision sticks with no barrier, on 15 sites a nm². It may react sooner. The adsorbate's atoms vibrate harmonically on a rigid slab, with imaginary modes and those under 50 cm⁻¹ raised to that, which understates the entropy of what is loosely bound.", "°C": [200, 300, 400], "rev-vdW-DF2_zero_point_change_on_adsorbing_eV": 0.04, "free_energy_of_adsorption_at_10_Pa_eV": {"rev-vdW-DF2": [-0.35, -0.05, 0.24], "r²SCAN+rVV10": [-0.46, -0.17, 0.12], "optB88-vdW": [-0.32, -0.02, 0.27]}, "log10_rate_constant_per_s": {"rev-vdW-DF2": [0.3, 3.4, 5.7], "r²SCAN+rVV10": [-0.9, 2.5, 4.8], "optB88-vdW": [0.6, 3.7, 5.9], "range": [1.5, 1.2, 1.1]}, "unbound_at_this_structure_or_too_weakly_bound_for_a_rate_in": ["RPBE"]}, "in_rev-vdW-DF2": {"bonded": "N to 1 Hf; Si to 2 Hf; H to 1 Hf", "bonds_to_the_slab_Å": {"N5–Hf(s)": [2.28], "Si10–Hf(s)": [2.82, 2.96], "H12–Hf(s)": [1.95]}, "own_bonds_Å": {"C1–N5": 1.48, "N5–C6": 1.48, "N5–Si10": 1.91, "Si10–H11": 1.5, "Si10–H12": 1.67, "Si10–H13": 1.5}, "bader_charge_e": -0.59, "bader_charges_e": {"C1": 0.29, "N5": -1.38, "C6": 0.29, "Si10": 2.07}, "work_function_eV": {"clean": 4.4, "with_it": 4.07}, "d_band_centre_of_the_bonded_atoms_when_clean_eV": 1.42, "largest_move_of_a_slab_atom_Å": 0.18, "wavenumbers_cm-1": "70 93 112 178 204 211 252 297 311 348 430 458 499 552 831 857 882 900 1012 1078 1096 1131 1157 1202 1383 1409 1424 1429 1441 1447 1507 2059 2097 2898 2903 2963 2968 3013 3023", "poses_and_their_eV_above_it_on_the_structures_mesh": [["N to 1 Hf; Si to 2 Hf; H to 1 Hf", 0.0], ["N to 1 Hf; Si to 2 Hf and 1 Si; H to 1 Hf", 0.01], ["N to 1 Hf; Si to 2 Hf; H to 1 Hf (×2)", 0.21], ["Si to 2 Hf; H to 1 Hf (×2)", 0.22]], "structure_Å": "C1 0.00 0.00 2.77; H2 1.02 0.11 2.38; H3 0.00 0.29 3.84; H4 -0.29 -1.06 2.69; N5 -0.95 0.84 2.00; C6 -2.28 0.75 2.66; H7 -2.62 -0.29 2.65; H8 -2.21 1.11 3.71; H9 -3.01 1.37 2.13; Si10 -0.39 2.65 1.79; H11 0.80 2.64 2.71; H12 0.08 4.09 1.09; H13 -1.55 3.28 2.52; Hf(s) -0.84 0.56 -0.25; Hf(s) -0.19 3.74 -0.80"}, "run_times": ["a search for a fragment's poses with the learned potential PET-MAD (61 atoms): 796 s on 16 vCPUs (Intel Xeon).", "relaxations with a learned potential, and not DFT (61 atoms): 17 s on one shared H100.", "rev-vdW-DF2 relaxation of a slab, 5 runs (48 to 61 atoms): 69 to 154 s each on 16 vCPUs (AMD EPYC, Intel Xeon).", "rev-vdW-DF2 single point on a slab, with a search for lower electronic states, 4 runs (48 to 61 atoms): 25 to 362 s each on 16 vCPUs (AMD EPYC, Intel Xeon).", "r²SCAN+rVV10 single point on a slab, with a search for lower electronic states, 2 runs (48 to 61 atoms): 90 to 211 s each on 16 vCPUs (AMD EPYC).", "optB88-vdW single point on a slab, with a search for lower electronic states, 2 runs (48 to 61 atoms): 37 to 50 s each on 16 vCPUs (AMD EPYC).", "RPBE single point on a slab, with a search for lower electronic states, 2 runs (48 to 61 atoms): 24 to 32 s each on 16 vCPUs (AMD EPYC).", "rev-vdW-DF2 force constants of an adsorbate by finite differences in the DFT code, 3 runs (61 atoms): 218 to 596 s each on 16 vCPUs (AMD EPYC, Intel Xeon)."]}